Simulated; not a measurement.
{"formula": "MnNi3", "space_group": "I4/mmm", "property": "magnetic ground state among collinear orders", "method": {"name": "r²SCAN", "program": "dft", "known_error": "On metals of V to Ni other than oxides and halides in our tests, it told rightly whether a magnet has a net moment or is an antiferromagnet in 82 of 96, made strong magnets' net moments 14% too large on average, and gave moments to 13 of 22 that have no magnetic order. Its competing phases and elements may have used any of our builds. Put on one zero, their energies agreed within 0.13 meV per atom in nine of ten, but about one magnetic run in fifty ended in another state."}, "notes": ["The moments are spins alone, and a site's is that within a sphere whose radius is about 0.4 of its atom's shortest bond.", "A label such as Ni1 counts that element's sites, in the structure's order.", "Moments that are too large can reverse the polarisation's sign, as they do in iron.", "In our tests r²SCAN made most magnetic metals' net moments too large, a few by over half. A weak moment can be several times too large, and even a large one may not be real."], "caution": "Some of these results are doubtful; see the notes after them.", "values": {"magnetic_order": "ferromagnetic", "kind_of_order_is_decided_in_this_method": false, "net_moment_μB_per_formula_unit": 5.62, "magnetisation_T": 1.46, "site_moments_μB": {"Mn": 3.51, "Ni1": 0.87, "Ni2": 0.7}, "spin_polarisation_at_fermi_level_percent": -65, "list_of_orders": [{"order": "parallel spins", "energy_meV_per_magnetic_atom": 0}, {"order": "spins opposed in none of the Mn–Mn pairs at 3.57 Å and half at 4.34 Å", "energy_meV_per_magnetic_atom": 0.4}, {"order": "spins opposed in none of the Mn–Mn pairs at 3.57 Å and all at 4.34 Å", "energy_meV_per_magnetic_atom": 12.7}, {"order": "spins opposed in half of the Mn–Mn pairs at 3.57 Å and 1/4 at 4.34 Å", "energy_meV_per_magnetic_atom": 38}, {"order": "spins opposed in all of the Mn–Mn pairs at 3.57 Å and half at 4.34 Å", "energy_meV_per_magnetic_atom": 49}]}, "measured": ["Measured on Ni3Mn (Cu3Au type, ordered, Pm-3m): ordered moment 3.18 μB (for Mn, 298 K, neutron diffraction).", "Measured on MnNi3 (alloy, Pm-3m): ordered moment 3.2 μB (for Mn, Neutron diffraction).", "Measured on Ni3Mn (Pm-3m): ordered moment 3.2 μB (for Mn, ordered alloy).", "Measured on Ni3Mn (Cu3Au type, ordered, Pm-3m): saturation magnetisation 1.11 T (annealed near 400 C, low temperature, approximate).", "Measured on Ni3Mn (Pm-3m): saturation magnetisation 1.13 T (aged for maximum atomic ordering, approximate value).", "Measured on MnNi3 (Cu3Au type (L1_2), Pm-3m): saturation moment per atom 1.02 μB.", "Measured on Ni3Mn (Cu3Au type, Pm-3m): saturation moment per atom 1.1 μB (0 K, ordered state)."], "structure": {"cell": {"a": 3.57, "c": 7.048}, "sites": [["Mn", "2a", 0, 0, 0], ["Ni", "2b", 0, 0, 0.5], ["Ni", "4d", 0, 0.5, 0.25]], "relaxed_in": "r²SCAN", "starting_structure": "a calculated one from the Alexandria database"}, "ground_state": {"method": "r²SCAN", "program": "dft", "energy_above_hull_meV_per_atom": 71}, "notes_on_the_results": {"notes": ["By their coarse meshes of k-points, the list's energies can be several meV off.", "The polarisation is averaged over about 0.1 eV, and is negative since it favours the minority spin.", "The crystal lies 71 meV per atom above another structure of this formula, a measured one (COD 1523338) in space group Pm-3m.", "The magnetic order is undecided, since the lowest states are too close to rank with confidence. One of them has a net moment of 0.1 μB per formula unit, and the values are for another.", "This is the lowest state found from nine collinear starts. The list's distances and energies, per Mn or Ni atom, are from rougher runs with fewer k-points, on the structure relaxed from parallel spins. With the two compared states relaxed and with the full k-points, the best other state lies 0.8 meV per Mn or Ni atom higher. The best other state turns over less often than the simplest orders do, as with two layers up and two down, or unevenly, as with one spin in four. Against parallel spins, the lowest of the simplest lies at +10.3 meV per Mn or Ni atom with the full k-points. The list leaves out further states, from +47 up."]}}